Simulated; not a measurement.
{"property": "how strain changes a point defect's energies", "host": "bcc Mo", "formula": "Mo", "defect": "In on a site of Mo", "symbol": "In_Mo", "method": "Plane-wave PAW DFT, in a supercell of 128 sites with 6×6×6 k-points, Methfessel–Paxton smearing of 0.2 eV and the defect's own symmetry, at 0 K and without vibrations, dispersion or spin–orbit coupling. It started on that site and was rattled and relaxed, and no other site was searched. PBEsol relaxed the atoms to 0.005 eV/Å without strain, and to 0.01 at each strain of the series. r²SCAN and RPBE each moved the atoms again, without strain. Each method has its own lattice and elastic constants, and its cutoff's middle is 390 eV in PBEsol, 450 eV in r²SCAN and 390 eV in RPBE. Each relaxed cell was searched for lower electronic states of that symmetry. A strained one starts from the unstrained structure and magnetic order, so another form may come lower under strain. Dipoles come from the stress less the perfect supercell's, averaged over the defect's own symmetry.", "known_error": "On about 4×4×4 k-points the main method (PBEsol, or RPBE in Fe, Co and Ni) missed 63 measured volumes of solutes and vacancies in elemental metals by just over 25% of their mean size on average, with every clear sign right, which narrowly fails a mark that was set beforehand. It was worst in iron and for both vacancies that were checked, whose contractions came out about twice the measured ones. No compound was checked. The series' departures from straight lines depend on the k-mesh, and are unsure.", "definitions": "Strain and stress are positive in tension. The conventional cell's a lies along x and its b in the plane of x and y, and tensors are listed as xx, yy, zz, yz, xz and xy. The elastic dipole is minus the formation energy's slope in the strain, with the atoms' chemical potentials fixed. The relaxation volume is that energy's slope in the pressure, where 1 Å³ is 6.24 meV/GPa. It's the crystal's change of volume at a fixed number of sites. An atom's listed neighbours are only its nearest, and may leave out bonds that are over about a tenth longer. Under biaxial strain the crystal is a film on the named plane with a free face, and under uniaxial stress a bar along the named direction with free sides, both by linear elasticity.", "notes": [], "host_crystal": {"space_group": "Im-3m", "a_b_c_Å": {"PBEsol": [3.13, 3.13, 3.13], "r²SCAN": [3.151, 3.151, 3.151], "RPBE": [3.175, 3.175, 3.175]}, "volume_per_atom_Å3": {"PBEsol": 15.33, "r²SCAN": 15.64, "RPBE": 16.0}, "bulk_modulus_GPa": {"PBEsol": 280, "r²SCAN": 272, "RPBE": 249}, "elastic_constants_in_PBEsol_GPa": {"C11": 498, "C12": 171, "C44": 106}}, "structure_in_PBEsol": {"point_group_within_0.04_Å": "m-3m", "in_words": "One In has 8 Mo at 2.79 Å and 6 Mo at 3.11 Å, and lies on a site of Mo, which in the perfect crystal has 8 neighbours at a mean 2.71 Å.", "nearest_atoms_Å": ["In 0.00 0.00 0.00", "Mo 1.61 1.61 -1.61", "Mo -1.61 -1.61 -1.61", "Mo -1.61 -1.61 1.61", "Mo -1.61 1.61 -1.61", "Mo 1.61 1.61 1.61", "Mo 1.61 -1.61 -1.61", "Mo 1.61 -1.61 1.61", "Mo -1.61 1.61 1.61", "Mo 3.11 0.00 0.00", "Mo -3.11 0.00 0.00", "Mo 0.00 3.11 0.00", "Mo 0.00 0.00 3.11", "Mo 0.00 -3.11 0.00", "Mo 0.00 0.00 -3.11"]}, "Bader_charges_and_volumes_in_PBEsol": "In -0.06 e and 15.9 Å³", "elastic_dipole_eV": {"PBEsol": [6.4, 6.4, 6.4, 0.0, 0.0, 0.0], "r²SCAN": [6.5, 6.5, 6.5, 0.0, 0.0, 0.0], "RPBE": [6.8, 6.8, 6.8, 0.0, 0.0, 0.0]}, "relaxation_volume_Å3": {"PBEsol": 3.7, "r²SCAN": 3.8, "RPBE": 4.4}, "slopes_of_the_formation_energy": {"meV_per_%_of_biaxial_strain": {"(1 1 0)": {"PBEsol": -71, "r²SCAN": -72, "RPBE": -76}}, "meV_per_%_of_strain_under_uniaxial_stress": {"[1 0 0]": {"PBEsol": -31, "r²SCAN": -33, "RPBE": -34}}}, "agreement_of_the_methods": "Each of the defect's volumes and slopes has 3 methods. Of the 3 that aren't close to zero, they agree on every sign, and their range is a median 7% of the largest size.", "series_in_PBEsol": {"hydrostatic_pressure": {"volume_change_%": [-1.5, 0.0, 1.5], "pressure_GPa": [4.34, 0.0, -4.06], "defect": {"change_in_formation_energy_meV": [96, 0, -98], "mean_distance_from_In_to_its_14_nearest_Mo_Å": [2.911, 2.926, 2.943]}}, "biaxial_strain_on_(1 1 0)": {"strain_%": [-2.0, -1.0, 0.0, 1.0, 2.0], "stress_GPa": [-10.17, -4.84, 0.0, 4.36, 8.28], "volume_change_per_unit_strain": 1.09, "defect": {"change_in_formation_energy_meV": [145, 72, 0, -69, -139], "mean_distance_from_In_to_its_14_nearest_Mo_Å": [2.903, 2.915, 2.926, 2.939, 2.951]}}, "uniaxial_stress_along_[1 0 0]": {"strain_%": [-1.0, 0.0, 1.0], "stress_GPa": [-4.2, 0.0, 4.0], "volume_change_per_unit_strain": 0.49, "defect": {"change_in_formation_energy_meV": [27, 0, -36], "mean_distance_from_In_to_its_14_nearest_Mo_Å": [2.921, 2.926, 2.932]}}}, "run_times": ["PBEsol relaxation, in the DFT code (128 atoms): 46 s on 32 vCPUs (AMD EPYC).", "PBEsol relaxation and search for lower states of the perfect supercell, in the DFT code (128 atoms): 113 s on 32 vCPUs (AMD EPYC).", "PBEsol relaxation and search for lower states, in the DFT code (128 atoms): 485 s on 32 vCPUs (AMD EPYC).", "PBEsol relaxations and searches for lower states under strain of the perfect supercell, in the DFT code, 3 runs (128 atoms): 189 to 1,262 s each on 32 vCPUs (AMD EPYC).", "PBEsol relaxations and searches for lower states under strain, in the DFT code, 3 runs (128 atoms): 682 to 2,672 s each on 32 vCPUs (AMD EPYC).", "r²SCAN relaxation and search for lower states of the perfect supercell, in the DFT code (128 atoms): 97 s on 32 vCPUs (AMD EPYC).", "r²SCAN relaxation and search for lower states, in the DFT code (128 atoms): 383 s on 32 vCPUs (AMD EPYC).", "RPBE relaxation and search for lower states of the perfect supercell, in the DFT code (128 atoms): 63 s on 32 vCPUs (AMD EPYC).", "RPBE relaxation and search for lower states, in the DFT code (128 atoms): 215 s on 32 vCPUs (AMD EPYC)."]}